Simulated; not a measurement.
{"formula": "C8H8BrNOTe", "space_group": "C2/c", "property": "orbital make-up of the electronic states", "method": {"name": "r²SCAN+rVV10, with Löwdin's projections of the states", "program": "our DFT code", "known_error": "In our tests on 61 crystals, our DFT code and VASP agreed within 0.05 eV on a centre and 1 point on a share nine times in ten, but another choice of orbitals often changes a share by 10 to 60% of itself, and typically moves a centre by 0.1 eV, or by 0.3 for an early metal's d and 0.7 for a metal's p."}, "notes": ["Our DFT code projects the states on free atoms' orbitals, made orthogonal by Löwdin's method, and our own script averages over energy, so counts and shares are approximate.", "A shell's centre is the mean energy of the middle 80% of its filled states, over all its element's atoms, and its marks are the means around their 10% and 90% points. Its count includes its share of the bonds, so a formally empty shell has one too.", "What a shell has below the lowest energy that is counted, as in the 2s bands of N, O and F, is left out, so its count can be short.", "Energies are from the valence-band top, and states are counted down to −12 eV, or −17 for Te 5s. A shell may have gaps between its marks, so its centre is a mean and needn't be a level. Weight in a distant band can pull a mark far out, and the centre too.", "The shares of the highest filled and the lowest empty state are means over any states that are degenerate with them. Those within 0.3 eV can differ, since a flatter band nearby can outweigh that state.", "The rest of the states lies in shells that aren't named, such as most elements' outer s, or in no orbital, as between the atoms.", "These states are calculated without spin–orbit coupling, which would split Br 4p and Te 5p."], "caution": "The crystal's structure or ground state is in some doubt; see the notes after the results.", "values": {"filled_shells": {"C 2p": {"electrons_per_atom": 2.8, "centre_eV": -4.78, "lower_mark_eV": -8.9, "upper_mark_eV": -1.6}, "H 1s": {"electrons_per_atom": 0.6, "centre_eV": -4.97, "lower_mark_eV": -8.8, "upper_mark_eV": -2.9}, "O 2p": {"electrons_per_atom": 4.2, "centre_eV": -4.88, "lower_mark_eV": -8.7, "upper_mark_eV": -1.0}, "N 2p": {"electrons_per_atom": 2.9, "centre_eV": -4.54, "lower_mark_eV": -8.3, "upper_mark_eV": -0.6}, "Te 5s": {"electrons_per_atom": 1.8, "centre_eV": -10.17, "lower_mark_eV": -14.3, "upper_mark_eV": -3.8}, "Te 5p": {"electrons_per_atom": 3.2, "centre_eV": -2.37, "lower_mark_eV": -5.9, "upper_mark_eV": -0.1}, "Br 4p": {"electrons_per_atom": 5.4, "centre_eV": -1.61, "lower_mark_eV": -3.3, "upper_mark_eV": -0.6}}, "shares_within_0.3_eV_of_the_valence_band_top_percent": {"Te 5p": 40, "C 2p": 34, "Br 4p": 15, "N 2p": 7, "H 1s": 2, "O 2p": 1, "the rest": 1}, "shares_within_0.3_eV_of_the_conduction_band_bottom_percent": {"C 2p": 32, "N 2p": 27, "O 2p": 18, "Te 5p": 17, "H 1s": 3, "Br 4p": 2, "the rest": 2}, "shares_of_the_highest_filled_state_percent": {"Te 5p": 38, "C 2p": 29, "Br 4p": 19, "N 2p": 8, "H 1s": 2, "O 2p": 2, "the rest": 1}, "shares_of_the_lowest_empty_state_percent": {"C 2p": 33, "N 2p": 25, "O 2p": 18, "Te 5p": 16, "H 1s": 3, "Br 4p": 2, "the rest": 2}}, "structure": {"cell": {"a": 11.2, "b": 12.729, "c": 14.11, "beta": 112.56}, "sites": [["C", "8f", 0.068, 0.1519, 0.3969], ["C", "8f", 0.0707, 0.0442, 0.893], ["C", "8f", 0.1133, 0.2484, 0.3794], ["C", "8f", 0.1137, 0.0599, 0.3692], ["C", "8f", 0.1544, 0.3352, 0.7488], ["C", "8f", 0.2035, 0.0647, 0.321], ["C", "8f", 0.2067, 0.2522, 0.3334], ["C", "8f", 0.2488, 0.3417, 0.6981], ["H", "8f", 0.0281, 0.0413, 0.6101], ["H", "8f", -0.0025, 0.148, 0.4321], ["H", "8f", 0.0784, 0.1054, 0.8415], ["H", "8f", 0.1189, 0.413, 0.7564], ["H", "8f", 0.0731, 0.285, 0.7049], ["H", "8f", 0.134, 0.0682, 0.9707], ["H", "8f", 0.1998, 0.3004, 0.8254], ["H", "8f", 0.2354, -0.0085, 0.299], ["O", "8f", 0.2116, 0.425, 0.3508], ["N", "8f", 0.2438, 0.1557, 0.6801], ["Te", "8f", 0.0654, 0.3958, 0.4132], ["Br", "8f", 0.1069, 0.3205, 0.0143]], "relaxed_in": "r²SCAN+rVV10", "starting_structure": "a measured one from the Crystallography Open Database"}, "ground_state": {"method": "r²SCAN+rVV10", "program": "our DFT code", "energy_above_hull_meV_per_atom": 320, "magnetic_order": "none"}, "notes_on_the_results": {"notes": ["The remaining notes are on the crystal's structure and ground state.", "In our tests on crystals of molecules, so narrow a gap in r²SCAN+rVV10 was typically 25 to 40% narrower than HSE06's, which may itself be too narrow."]}, "run_times": {"this_property": ["Our DFT code, r²SCAN+rVV10 single point with density of states (80 atoms, 3×3×3 k-mesh, 245-point k-mesh for the density of states): 6.0 min on 16 vCPUs (Intel Xeon)."]}}